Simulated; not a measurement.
{"formula": "Sc4PdGe3", "space_group": "Pmm2", "property": "optical response and colour of a metal", "method": {"name": "r²SCAN", "program": "dft", "known_error": "In our tests on 21 metals, its reflectance near 633 nm missed the measured one by 4 percentage points in the median, but by 19 to 28 in copper, TiN and AuAl₂, and in an earlier test by 38 in VN."}, "notes": ["The spectrum is that of independent particles, without local fields or spin–orbit coupling. The free electrons' damping isn't calculated, but taken as 0.1 eV. The transitions between bands are smeared by 0.1 eV, and their lifetimes, which would smooth peaks and dips, are left out.", "A reflectance is a flat surface's at normal incidence, and the colour is that of its mirror reflection in daylight. They and ε are means over polarisations. The film is free-standing and has that mean ε, and the sunlight is AM1.5G. The sphere is far smaller than the wavelength, and a value for a range is a mean over photon energy.", "The lowest plasmon is taken as the first energy at which ε₁ rises through zero with an ε₂ under 2, or under 5 if that zero is sharp. The strongest peak of energy loss can lie far higher. Over 8 eV ε₁ often grazes zero, so the plasmon can be many eV wide, and another zero could have counted. Its energy hasn't been tested against measurement."], "structure": {"cell": {"a": 3.898, "b": 3.868, "c": 10.189}, "sites": [["Sc", "1a", 0, 0, 0], ["Sc", "1b", 0, 0.5, 0.2778], ["Sc", "1c", 0.5, 0, 0.5029], ["Sc", "1d", 0.5, 0.5, 0.7772], ["Pd", "1a", 0, 0, 0.7263], ["Ge", "1b", 0, 0.5, 0.5506], ["Ge", "1c", 0.5, 0, 0.2292], ["Ge", "1d", 0.5, 0.5, 0.0546]], "relaxed_in": "r²SCAN", "starting_structure": "a guess, made by putting other elements into a known structure and scaling its cell"}, "values": {"unscreened_plasma_energy_of_free_electrons_eV": 2.99, "least_unscreened_plasma_energy_over_polarisations_eV": 1.93, "polarisation_of_plasmon_and_onset": "along b", "lowest_plasmon_eV": 15.26, "interband_onset_eV": null, "reflectance_percent": {"450 nm": 42, "550 nm": 46, "633 nm": 49, "650 nm": 50}, "permittivity_at_633_nm": {"ε1": 0.86, "ε2": 16}, "interband_ε2": {"0.5 eV": 52, "0.75 eV": 47, "1 eV": 29, "1.25 eV": 21, "1.5 eV": 21, "2 eV": 15, "3 eV": 12, "5 eV": 9.7}, "colour_CIELAB": {"L*": 74, "a*": 2, "b*": 5, "C*": 5}, "sunlight_absorbed_by_an_opaque_piece_percent": 47, "daylight_through_a_10_nm_film_percent": 32, "width_of_hyperbolic_range_eV": 0.0, "absorption_of_a_small_sphere_in_water_um2_per_um3": {"400 to 700 nm": 17, "700 to 1350 nm": 6.4}, "mean_interband_ε2_from_800_to_2500_nm": 33}, "ground_state": {"method": "r²SCAN", "program": "dft", "energy_above_hull_meV_per_atom": 71, "magnetic_order": "none"}, "notes_on_the_results": {"notes": ["The free electrons' plasma energy is 2.99 eV (3.0 along a, 3.7 along b and 1.9 along c). The plasmon is given for light polarised along b, where the crystal conducts best. That polarisation's ε₁ first rises through zero at 1.57 eV, but with an ε₂ of 15 that is too damped to count as a plasmon. The lowest zero that is sharp, or has little loss, is the plasmon at 15.26 eV.", "For light polarised along b, the ε₂ of the transitions between bands is already over 1 at 0.3 eV, the lowest energy that is looked at, so no onset is given. A clear window, in which it stays under 1 just above the plasmon, is looked for only where the plasmon lies under 5 eV.", "At 633 nm, by axis, ε is 2.3 + 13i along a, 1.9 + 18i along b and −1.7 + 16i along c. Depending on the polarisation, it reflects 44% along a, 50% along b and 52% along c, a contrast of 8 points.", "The absorption of a small sphere of it in water has no strong, clear peak between 0.5 and 5 eV, but rises to 53 μm² per μm³ by 5 eV. The sphere's plasmon needs ε₁ near −3.5 and a small ε₂.", "From 0.3 eV, the lowest energy that is looked at, to 1.57 eV, ε₁ is negative for one polarisation and positive for another, and that is the widest of several such stretches. But to count as hyperbolic it has to be larger in size than ε₂ in both, and no such range is 0.05 eV wide. Within that stretch it comes nearest at 0.34 eV, where ε is −43 + 84i along a, −76 + 98i along b and 41 + 59i along c."]}, "run_times": {"this_property": ["r²SCAN single point with independent-particle optics (8 atoms, 384 k-points, 192-point k-mesh for the optics, 124 bands, k·p interpolation between the k-points): 86 s on 4 vCPUs (AMD EPYC)."]}}